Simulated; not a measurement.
{"fragment": "NH2NH", "formula": "H3N2", "covered_by": "acac*, 3 in the cell, or 1.7 a nm²", "abbreviations": {"acac": "acetylacetonate, C5H7O2"}, "face": "Rh(211)", "about": "Part of a network of reactions for the thermal atomic layer deposition of Rh on itself. The slab was cut from the crystal at rev-vdW-DF2's lattice (a = 3.811 Å), and is 8.4 Å thick, with its lowest 50% of atoms held. It has (111) terraces three atoms wide, between (100) steps. In rev-vdW-DF2's tests of this slab with Cl, CO and an adatom, a finer k-mesh than the energies' moved an energy of adsorption by up to 0.02 eV (1.3%), a wider cell (where the site was the same) by 0.006 eV (0.4%), and more held layers by 0.03 eV (1.7%), where the percentages are of those energies' mean size. The clean slab has no moment in rev-vdW-DF2, but r²SCAN+rVV10 has a magnetic state that is 2 meV an atom lower, which isn't used.", "method": "Plane-wave PAW DFT in our DFT code. rev-vdW-DF2 made the structures and vibrations, from starts that learned potentials proposed, and r²SCAN+rVV10, optB88-vdW and RPBE are single points on those structures. optB88-vdW is close kin to rev-vdW-DF2, so their agreement shows little. RPBE has no dispersion, so it binds large fragments too weakly, to the slab and to each other. A star marks what is adsorbed. Energies are electronic, with no zero-point energy unless they say so. PET-MAD ran with D3 dispersion. The slab is Rh120, with its lowest 60 atoms held, in a cell of 1.78 nm² by 25 Å, with a dipole correction. Its k-mesh is 2×2 shifted for structures and 2×2 shifted for energies, which are extrapolated from a Gaussian smearing of 0.2 eV. Each energy had a search for lower electronic states. rev-vdW-DF2's also tested for a magnet, and the other methods have spin only where it found one. In a bond or a structure the slab's atoms are marked (s) and the layer's (l), and z is from the slab's highest atom under the layer alone. Atoms count as bonded within 1.22 times the sum of their covalent radii plus 0.1 Å, and hollows of different stacking aren't told apart. Wavenumbers are with the slab held still, so by the reduced mass the stretch of a bond to one of its atoms is too low, by up to about half where that atom is much the lighter. The layer is held still too, so the stretch of a heavy atom's bond to one of its light atoms can be several times too low. The layer's copies are spectators, and whatever the equation names is added to them. Every structure has that same count, which stay whole on the slab but are arranged anew, and its energy is taken against the layer alone, as its own search arranged it, which needn't be the lowest way. What is added can squeeze the spectators into the rest of a small cell, which can cost more than on a wide face at this coverage. Only a metal atom that is added, bare or in a complex, may bond to spectators, and not if one of its ligands is their like. Any other bond to one counts as another species, and so as another step. Whether such a layer would form, or last at a process's temperature, isn't tested here.", "the_layer_alone_in_rev-vdW-DF2": {"copies_by_their_bonds": {"C to 1 Rh (×2); O to 1 Rh (×2)": 2, "C to 1 Rh (×3); O to 1 Rh (×2)": 1}}, "known_errors": ["Against 9 binding energies of H, O and small molecules on Ru, Rh and Ir, derived from measurements, the mean absolute error was 0.33 eV (29% of the mean size) in rev-vdW-DF2, 0.49 (43%) in r²SCAN+rVV10, 0.33 (29%) in optB88-vdW and 0.29 (25%) in RPBE. In rev-vdW-DF2, all of them were too strong. RPBE's error is mostly that of NH₃ and two alkanes, which it binds too weakly or not at all. In rev-vdW-DF2, 7 differences between them of over 0.2 eV (0.61 on average) were 25% off, and 100% had the right sign. So rev-vdW-DF2 missed our pass mark (0.2 eV and 25%, with differences under 50% off and 85% right in sign). Trends between faces are barely tested. No measured case had a halogen, a precursor or a large ligand, or was on Mo or a compound.", "That check is of clean faces. Among spectators only two values were checked, water's binding among O on Ru and CO's barrier to burning among O on Rh (with 0.44 of a layer, against the measured 0.5), and the mean absolute error was 0.18 eV (20% of the mean size) in rev-vdW-DF2, 0.33 (37%) in r²SCAN+rVV10, 0.18 (21%) in optB88-vdW and 0.27 (30%) in RPBE. These are too few for a pass.", "A lower arrangement may exist. A fragment that is no step's reactant has seldom had such a start.", "Of 161 random states and tops on covered faces, a search twice as long from another seed found one lower by over 0.1 eV for 29 (18%), by 1.12 eV at most, and only a higher one for 25. It found one for 1 of the 2 that had none.", "In 14 random cases with no spin in the narrower cells, VASP's r²SCAN+rVV10 gave the saddles' heights over their two ends within 0.008 eV of this program's on average (1.0% of their mean size), and 0.04 eV at worst."], "search": "The learned potential PET-MAD relaxed 66 starts, and then 32 changes to the lowest. Some were set aside, as it bonded to a spectator (1 start). Another learned potential relaxed the lowest again. DFT relaxed 4 of the proposed structures.", "reaction": "2 NH3(g) → NH2NH* + 1.5 H2(g)", "its_energy_eV": {"covered": {"rev-vdW-DF2": 0.47, "r²SCAN+rVV10": 0.47, "optB88-vdW": 0.48, "RPBE": 1.57, "range": "1.10 eV, 147% of their mean size (0.01 eV without RPBE)", "signs": "agree"}, "clean": {"rev-vdW-DF2": 0.3, "r²SCAN+rVV10": 0.29, "optB88-vdW": 0.32, "RPBE": 1.3}}, "rise_from_the_clean_face_eV": {"rev-vdW-DF2": 0.16, "r²SCAN+rVV10": 0.18, "optB88-vdW": 0.17, "RPBE": 0.27, "range": "0.11 eV, 56% of their mean size (0.02 eV without RPBE)", "signs": "agree"}, "in_rev-vdW-DF2": {"bonded": "N to 2 Rh; N to 1 Rh", "bonded_on_the_clean_face": "N to 2 Rh; N to 1 Rh", "bonds_to_the_slab_Å": {"N1–Rh(s)": [2.09, 2.11], "N3–Rh(s)": [2.12]}, "own_bonds_Å": {"N1–H2": 1.03, "N1–N3": 1.45, "N3–H4": 1.03, "N3–H5": 1.03}, "bader_charge_e": -0.13, "bader_charges_e": {"N1": -0.65, "H2": 0.37, "N3": -0.67, "H4": 0.4, "H5": 0.42}, "work_function_eV": {"the_layer_alone": 4.52, "with_it": 4.25}, "wavenumbers_cm-1": "192 222 330 390 464 605 685 890 1035 1207 1267 1553 3249 3314 3349", "to_the_nearest_spectators_Å": ["H5–O(l) 2.20", "H4–H(l) 3.20", "H5–H(l) 3.61"], "structure_Å": "N1 0.00 0.00 1.11; H2 -0.07 0.52 1.99; N3 -0.47 -1.36 1.25; H4 -1.47 -1.40 1.51; H5 0.12 -1.90 1.89; Rh(s) -0.64 0.82 -0.71; Rh(s) 1.75 -0.03 -0.07; Rh(s) -0.12 -1.88 -0.77; O(l) 2.00 -3.05 2.02; H(l) -3.35 1.16 1.87; H(l) -1.48 -5.13 1.95"}, "notes": ["Some of the clean face's values are from a cell of another width."], "run_times": ["a search for a fragment's layers with the learned potential PET-MAD (260 atoms): 11,988 s on 16 vCPUs (AMD EPYC).", "anneals by molecular dynamics, and relaxations with a learned potential, and not DFT (162 atoms): 139 s on one shared H100.", "relaxations with a learned potential, and not DFT, 2 runs (162 to 167 atoms): 3 s each on one shared H100.", "rev-vdW-DF2 relaxation of a slab in our DFT code, 8 runs (162 to 167 atoms): 449 to 1,946 s each on 16 vCPUs (AMD EPYC, Intel Xeon).", "rev-vdW-DF2 single point on a slab in our DFT code, with a search for lower electronic states, 5 runs (162 to 167 atoms): 250 to 531 s each on 16 vCPUs (AMD EPYC, Intel Xeon).", "a search for a fragment's poses with the learned potential PET-MAD (125 atoms): 307 s on 16 vCPUs (AMD EPYC).", "a search for a fragment's poses among spectators with the learned potential PET-MAD (167 atoms): 1,032 s on 16 vCPUs (AMD EPYC).", "r²SCAN+rVV10 single point on a slab in our DFT code, with a search for lower electronic states, 2 runs (162 to 167 atoms): 286 to 542 s each on 16 vCPUs (AMD EPYC, Intel Xeon).", "optB88-vdW single point on a slab in our DFT code, with a search for lower electronic states, 2 runs (162 to 167 atoms): 106 to 164 s each on 16 vCPUs (AMD EPYC, Intel Xeon).", "RPBE single point on a slab in our DFT code, with a search for lower electronic states, 2 runs (162 to 167 atoms): 80 to 128 s each on 16 vCPUs (AMD EPYC, Intel Xeon).", "rev-vdW-DF2 force constants of an adsorbate by finite differences in our DFT code (167 atoms): 1,470 s on 16 vCPUs (AMD EPYC)."]}